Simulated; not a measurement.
{"formula": "CuAl3P2Se2", "space_group": "P-4m2", "property": "refractive index and optical absorption", "method": {"name": "r²SCAN by independent particles, moved to HSE06's gap, without excitons, local fields, phonons or spin–orbit coupling", "program": "dft", "known_error": "In our tests on 54 crystals with direct gaps over 1.2 eV, it missed the refractive index measured below the gap by 3% on average, while Abbe numbers were about a quarter too high, and absorption near the edge was often only half the measured."}, "notes": ["The onsets share the error of HSE06's gap. In our tests on 80 compounds of Cu or Ag, HSE06 missed the measured gap by 0.35 eV on average, and was usually too narrow.", "The remaining notes are on the crystal's structure and ground state.", "r²SCAN puts Cu's and Ag's filled d levels too high, so such a compound's gap is typically 0.6 to 1.1 eV too narrow, and can close."], "caution": "Some of these results are doubtful; see the notes after them.", "structure": {"cell": {"a": 3.89, "c": 11.131}, "sites": [["Cu", "1a", 0, 0, 0], ["Al", "1d", 0, 0, 0.5], ["Al", "2f", 0.5, 0.5, 0.2558], ["P", "2g", 0, 0.5, 0.3773], ["Se", "2g", 0, 0.5, 0.8729]], "relaxed_in": "r²SCAN", "starting_structure": "a calculated one, made by putting other elements into a structure from the Materials Project or the Crystallography Open Database and relaxing it with the learned potential PET-OMat"}, "values": {"refractive_index_at_long_wavelengths": 2.59, "electronic_permittivity": 6.7, "refractive_index_at_589_nm": 2.76, "refractive_index_at_589_nm_by_polarisation": {"across c": 2.74, "along c": 2.81}, "birefringence_at_long_wavelengths": 0.053, "birefringence_at_589_nm": 0.068, "abbe_number": null, "onset_of_direct_absorption_at_1_per_μm_eV": 2.62, "onset_above_band_gap_eV": 0.72, "onset_of_direct_absorption_at_10_per_μm_eV": 3.56, "direct_absorption_at_589_nm_per_μm": 0.027, "efficiency_of_an_ideal_solar_cell_0.5_μm_thick_by_direct_absorption_percent": 7.5}, "ground_state": {"method": "r²SCAN", "program": "dft", "energy_above_hull_meV_per_atom": 6, "magnetic_order": "none"}, "notes_on_the_results": {"notes": ["Every transition is moved up by 0.69 eV, which makes the least direct gap 1.91 eV, as in HSE06. That is also its band gap.", "The transition across r²SCAN's least direct gap, at Γ, is forbidden or nearly so: its Kane energy 2|p|²/m is under 0.01 eV. The first transition at that point whose mean Kane energy is 1 eV or more lies 0.67 eV higher.", "Direct absorption that is under 1 per μm, but can still matter in a thick piece, begins at the least direct gap of 1.91 eV.", "The polarisations' onsets lie close together: their spread, from where one reaches 1 per μm to where all do, is 0.03 eV.", "Up to 9 eV, the mean ε₂, smoothed, has a peak of 16 at 6.2 eV.", "Light of 589 nm lies above the direct gap, so the index there is the real part of a complex one, which we haven't tested and which can change fast with the wavelength. The mean index rises by 0.1745 from 656 to 486 nm, for an Abbe number of 10.1, which doesn't count, since the crystal absorbs at or near those wavelengths.", "Sunlight (AM1.5G) offers 16.8 mA/cm² above the band gap of 1.91 eV, of which a film 500 nm thick on a mirror, with no reflection at its front, absorbs 5.2. With only the radiative loss of a perfect absorber with that gap, a film's efficiency would be 7.5%."]}, "run_times": {"this_property": ["HSE06 single point with band energies (8 atoms, 147 k-points, bands at 3 k-points): 50 s on 16 vCPUs (AMD EPYC).", "r²SCAN single point with independent-particle optics, 2 runs (8 atoms, 100 k-points): 9 s (1 k-point for the optics, 12 empty bands) and 90 s (33 empty bands) on 4 vCPUs (AMD EPYC).", "Together these used 20 vCPU-minutes."]}}